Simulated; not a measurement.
{"formula": "C14H15BrINO2", "space_group": "P-1", "property": "electric field gradients and quadrupole couplings", "method": {"name": "r²SCAN+rVV10", "program": "dft", "known_error": "In our tests on 74 crystals, 83 quadrupole couplings of various elements lay typically 10% from the measured ones, and within 25% four times in five, though small ones can be far off."}, "notes": ["The gradients are for atoms at rest. Vzz is the tensor's principal value of largest size. A coupling is the size of eQVzz/h, for the isotope's tabulated quadrupole moment Q (Stone, IAEA, INDC(NDS)-0833, 2021). A site's number counts its element's sites in the structure's order.", "Spin–orbit coupling is left out, which can move the gradients at and beside I. In our tests it moved some heavy elements' by next to nothing, and Bi's in Bi₂Se₃ by over half.", "Our tests had no ²H, and no ¹⁴N in a molecule. Where water or a CH₃, NH₃ or NH₄ group turns, a measured coupling is an average, and can be far smaller.", "The remaining notes are on the crystal's structure and ground state.", "In a crystal of molecules, the gap in r²SCAN+rVV10 was typically 35 to 45% narrower than by G₀W₀ in our tests."], "caution": "Some of these results are doubtful; see the notes after them.", "values": {"sites": {"C1": {"Vzz_1e21_V_per_m2": -2.29, "asymmetry": 0.28}, "C2": {"Vzz_1e21_V_per_m2": 1.95, "asymmetry": 0.22}, "C3": {"Vzz_1e21_V_per_m2": -0.38, "asymmetry": 0.08}, "C4": {"Vzz_1e21_V_per_m2": -3.09, "asymmetry": 0.72}, "C5": {"Vzz_1e21_V_per_m2": -3.3, "asymmetry": 0.69}, "C6": {"Vzz_1e21_V_per_m2": 2.73, "asymmetry": 0.15}, "C7": {"Vzz_1e21_V_per_m2": -2.32, "asymmetry": 0.92}, "C8": {"Vzz_1e21_V_per_m2": 1.59, "asymmetry": 0.58}, "C9": {"Vzz_1e21_V_per_m2": -3.5, "asymmetry": 0.68}, "C10": {"Vzz_1e21_V_per_m2": 0.85, "asymmetry": 0.58}, "C11": {"Vzz_1e21_V_per_m2": 0.52, "asymmetry": 0.56}, "C12": {"Vzz_1e21_V_per_m2": 1.01, "asymmetry": 0.1}, "C13": {"Vzz_1e21_V_per_m2": 4.72, "asymmetry": 0.12}, "C14": {"Vzz_1e21_V_per_m2": 1.14, "asymmetry": 0.8}, "H1": {"Vzz_1e21_V_per_m2": 2.91, "asymmetry": 0.07, "isotope": "2H", "quadrupole_coupling_size_MHz": 0.201, "highest_NQR_line_MHz": 0.154}, "H2": {"Vzz_1e21_V_per_m2": 2.91, "asymmetry": 0.21, "isotope": "2H", "quadrupole_coupling_size_MHz": 0.201, "highest_NQR_line_MHz": 0.161}, "H3": {"Vzz_1e21_V_per_m2": 2.83, "asymmetry": 0.02, "isotope": "2H", "quadrupole_coupling_size_MHz": 0.195, "highest_NQR_line_MHz": 0.147}, "H4": {"Vzz_1e21_V_per_m2": 2.73, "asymmetry": 0.01, "isotope": "2H", "quadrupole_coupling_size_MHz": 0.189, "highest_NQR_line_MHz": 0.142}, "H5": {"Vzz_1e21_V_per_m2": 2.83, "asymmetry": 0.02, "isotope": "2H", "quadrupole_coupling_size_MHz": 0.196, "highest_NQR_line_MHz": 0.148}, "H6": {"Vzz_1e21_V_per_m2": 2.89, "asymmetry": 0.07, "isotope": "2H", "quadrupole_coupling_size_MHz": 0.2, "highest_NQR_line_MHz": 0.154}, "H7": {"Vzz_1e21_V_per_m2": 2.96, "asymmetry": 0.09, "isotope": "2H", "quadrupole_coupling_size_MHz": 0.205, "highest_NQR_line_MHz": 0.158}, "H8": {"Vzz_1e21_V_per_m2": 2.74, "asymmetry": 0.02, "isotope": "2H", "quadrupole_coupling_size_MHz": 0.189, "highest_NQR_line_MHz": 0.143}, "H9": {"Vzz_1e21_V_per_m2": 2.68, "asymmetry": 0.03, "isotope": "2H", "quadrupole_coupling_size_MHz": 0.185, "highest_NQR_line_MHz": 0.14}, "H10": {"Vzz_1e21_V_per_m2": 2.69, "asymmetry": 0.08, "isotope": "2H", "quadrupole_coupling_size_MHz": 0.186, "highest_NQR_line_MHz": 0.143}, "H11": {"Vzz_1e21_V_per_m2": 2.68, "asymmetry": 0.03, "isotope": "2H", "quadrupole_coupling_size_MHz": 0.185, "highest_NQR_line_MHz": 0.14}, "H12": {"Vzz_1e21_V_per_m2": 2.82, "asymmetry": 0.03, "isotope": "2H", "quadrupole_coupling_size_MHz": 0.195, "highest_NQR_line_MHz": 0.147}, "H13": {"Vzz_1e21_V_per_m2": 2.79, "asymmetry": 0.02, "isotope": "2H", "quadrupole_coupling_size_MHz": 0.192, "highest_NQR_line_MHz": 0.145}, "H14": {"Vzz_1e21_V_per_m2": 2.69, "asymmetry": 0.08, "isotope": "2H", "quadrupole_coupling_size_MHz": 0.186, "highest_NQR_line_MHz": 0.143}, "H15": {"Vzz_1e21_V_per_m2": 2.75, "asymmetry": 0.03, "isotope": "2H", "quadrupole_coupling_size_MHz": 0.19, "highest_NQR_line_MHz": 0.144}, "O1": {"Vzz_1e21_V_per_m2": 15.4, "asymmetry": 0.45, "isotope": "17O", "quadrupole_coupling_size_MHz": 9.53, "highest_NQR_line_MHz": 2.76}, "O2": {"Vzz_1e21_V_per_m2": -13.3, "asymmetry": 0.36, "isotope": "17O", "quadrupole_coupling_size_MHz": 8.26, "highest_NQR_line_MHz": 2.42}, "N": {"Vzz_1e21_V_per_m2": -6.77, "asymmetry": 0.6, "isotope": "14N", "quadrupole_coupling_size_MHz": 3.35, "highest_NQR_line_MHz": 3.01}, "I": {"Vzz_1e21_V_per_m2": 113, "asymmetry": 0.08, "isotope": "127I", "quadrupole_coupling_size_MHz": 1879, "highest_NQR_line_MHz": 563}, "Br": {"Vzz_1e21_V_per_m2": 73.5, "asymmetry": 0.11, "Vzz_axis": "towards a neighbouring C", "isotope": "79Br", "quadrupole_coupling_size_MHz": 549, "highest_NQR_line_MHz": 275}}}, "structure": {"cell": {"a": 7.184, "b": 7.86, "c": 12.768, "alpha": 72.37, "beta": 85.82, "gamma": 87.94}, "sites": [["C", "2i", 0.0023, 0.2929, 0.3577], ["C", "2i", 0.0141, 0.6596, 0.8708], ["C", "2i", 0.0593, 0.7492, 0.3426], ["C", "2i", 0.1001, 0.7015, 0.4512], ["C", "2i", 0.111, 0.1615, 0.6969], ["C", "2i", 0.1384, 0.2563, 0.185], ["C", "2i", 0.1473, 0.2318, 0.2967], ["C", "2i", 0.1503, 0.6189, 0.7], ["C", "2i", 0.1555, 0.5983, 0.8112], ["C", "2i", 0.2186, 0.7102, 0.2703], ["C", "2i", 0.2547, 0.9654, 0.9754], ["C", "2i", 0.2888, 0.6136, 0.4678], ["C", "2i", 0.2825, 0.0212, 0.8518], ["C", "2i", 0.3663, 0.6163, 0.3514], ["H", "2i", 0.022, 0.6444, 0.9574], ["H", "2i", 0.1373, 0.199, 0.5009], ["H", "2i", 0.1308, 0.8842, 1.005], ["H", "2i", 0.1767, 0.6275, 0.221], ["H", "2i", 0.2399, 0.0816, 1.0054], ["H", "2i", 0.2528, 0.209, 0.1406], ["H", "2i", 0.2646, 0.5673, 0.6587], ["H", "2i", 0.2712, 0.8346, 0.2115], ["H", "2i", 0.2777, 0.4774, 0.524], ["H", "2i", 0.3024, 0.9068, 0.8205], ["H", "2i", 0.3784, 0.6869, 0.5045], ["H", "2i", 0.3756, 0.8867, 0.0111], ["H", "2i", 0.3938, 0.4808, 0.348], ["H", "2i", 0.4035, 0.1073, 0.8219], ["H", "2i", 0.4984, 0.6868, 0.3312], ["O", "2i", 0.1176, 0.1193, 0.8071], ["O", "2i", 0.2412, 0.1253, 0.638], ["N", "2i", 0.0182, 0.2641, 0.4691], ["I", "2i", 0.3879, 0.0999, 0.3667], ["Br", "2i", 0.3691, 0.487, 0.8852]], "relaxed_in": "r²SCAN+rVV10", "starting_structure": "a measured one from the Crystallography Open Database"}, "ground_state": {"method": "r²SCAN+rVV10", "program": "dft", "energy_above_hull_meV_per_atom": 217, "magnetic_order": "none"}, "notes_on_the_results": {"notes": ["By Löwdin's projections, Br's p orbital along the axis of Vzz holds 1.21 electrons, and the two across it 1.94 each on average. These counts move charge from anions to cations, so they compare only between sites with like neighbours, and to about 0.03 electron. In our tests such counts followed large changes of a gradient, but not always those of about 10%.", "Where the asymmetry is near 1, Vzz's sign and axis say little."]}, "run_times": {"this_property": ["r²SCAN+rVV10 single point with electric field gradients (68 atoms, 72 k-points): 22 s on 16 vCPUs (AMD EPYC).", "r²SCAN+rVV10 single point (68 atoms, 72 k-points): 45 s on 16 vCPUs (AMD EPYC).", "Together these used 18 vCPU-minutes."]}}